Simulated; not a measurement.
{"formula": "Mg5Cu4Ag", "space_group": "P4/mmm", "property": "Bader charges", "method": {"name": "r²SCAN, with Bader's analysis of the density", "program": "our DFT code", "known_error": "In our tests on over 100 crystals, our DFT code's and VASP's mean charges of an element differed by 0.01 e in the median, and by about 0.3 e at most, in perchlorates, where our DFT code's match a calculation with all the electrons."}, "notes": ["Sites are numbered by element in the order of the structure's list, and are given only where an element's atoms differ by 0.05 e or more.", "A Bader charge is not an oxidation state: in a salt it's usually smaller, and in an alloy it also counts how the atoms share the space.", "Our own script averages the atoms' charges, and gives any maximum of the density on a bond between two like atoms of a non-metal or metalloid to those atoms.", "Electrons between the atoms, as in an electride, count as an atom's unless the density has a maximum there."], "structure": {"cell": {"a": 3.133, "c": 16.044}, "sites": [["Mg", "1a", 0, 0, 0], ["Mg", "2g", 0, 0, 0.1934], ["Mg", "2g", 0, 0, 0.3875], ["Cu", "2h", 0.5, 0.5, 0.097], ["Cu", "2h", 0.5, 0.5, 0.2892], ["Ag", "1d", 0.5, 0.5, 0.5]], "relaxed_in": "r²SCAN", "starting_structure": "a calculated one from the Alexandria database"}, "values": {"mean_charges_e": {"Mg": 1.55, "Cu": -1.58, "Ag": -1.43}, "charges_of_unlike_sites_e": {"Cu1": -1.55, "Cu2": -1.61}, "mean_basin_volumes_Å3": {"Mg": 5.9, "Cu": 24.9, "Ag": 28.2}}, "ground_state": {"method": "r²SCAN", "program": "our DFT code", "energy_above_hull_meV_per_atom": 43, "magnetic_order": "none"}, "run_times": {"this_property": ["Our DFT code, r²SCAN single point with Bader charges (10 atoms, 576 k-points): 26 s on 4 vCPUs (AMD EPYC)."]}}